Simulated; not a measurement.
{"formula": "Cs3(B12H12)Cl", "space_group": "R-3m", "property": "lattice thermal conductivity", "of": {"temperature_K": 600}, "method": {"name": "the phonons' Boltzmann equation with three-phonon, four-phonon and isotope scattering, and wave-like tunnelling between branches, on forces from r²SCAN", "program": "The DFT code, phono3py 4.13 and FourPhonon 1.3, with our own scripts for the force constants", "known_error": "In our tests near 300 K, some in PBEsol, crystals that were too anharmonic for this method or had imaginary modes came out at 0.3 to 4 times the measured value."}, "notes": ["The crystal is taken as perfectly ordered, and any mixing of its elements on one kind of site, as in a solid solution, would usually lower the conductivity, and greatly if their masses differ widely.", "Wavevectors q are in the reciprocal axes of the conventional cell.", "The remaining notes are on the crystal's structure and ground state.", "The gap in r²SCAN is typically 20 to 30% too narrow, by our tests."], "caution": "Some of these results are doubtful; see the notes after them.", "structure": {"cell": {"a": 10.387, "c": 11.784}, "sites": [["Cs", "9d", 0.5, 0, 0.5], ["B", "18h", 0.0569, 0.9431, 0.3862], ["B", "18h", 0.0922, 0.9078, 0.5271], ["H", "18h", 0.0976, 0.9024, 0.306], ["H", "18h", 0.1575, 0.8425, 0.5473], ["Cl", "3a", 0, 0, 0]], "relaxed_in": "r²SCAN", "starting_structure": "a calculated one from the Materials Project"}, "values": {"conductivity_W_per_m_K": null}, "ground_state": {"method": "r²SCAN", "program": "dft", "energy_above_hull_meV_per_atom": 0, "magnetic_order": "none"}, "notes_on_the_results": {"notes": ["The conductivity isn't settled, since the calculation gives its phonons a mean width of 9.3% of their frequencies, which is too wide for the method, whose limit is 8%. That width may be the method's error, since the crystal has stiff bonds, with phonons up to 2605 cm⁻¹, and where such bonds swing, as in a molecular ion, this method can overstate four-phonon scattering. Without four-phonon scattering, whose calculated rates are unsure once they are so high, the mean width would be 3.0%. The fitted force constants give no imaginary phonon.", "The solution itself came to 0.78 W/(m K), as a mean over directions. That and the figures below may be far off, and count as no values. In our tests, crystals that were too anharmonic mostly came out at 0.4 to 0.9 times their measured conductivities, but CuI at 4 times. The force constants were fitted to the forces in 50 randomly displaced supercells, with Born charges found by perturbation theory with r²SCAN.", "By direction, the solution came to 0.80 W/(m K) in the plane of a and b, and 0.74 along c.", "The heat capacity is 2.19 MJ/(m³ K). In displacements as large as classical thermal motion's, the cubic forces are 22% of the harmonic ones. The strongest bonds set that figure, which says little of a loosely held atom. Over all the modes, most of which carry little heat, the phonons' widths are on average 9.3% of their frequencies, and would be 3.0% without four-phonon scattering. Four-phonon collisions make 12% of the scattering of those that carry the heat.", "Half of the heat is carried by phonons below 27 cm⁻¹, and nine tenths below 61, in a spectrum that reaches 2605 and whose widest gap runs from 1096 to 2539. Half is carried by free paths of over 6.3 nm, in modes that hold 0.55% of the heat capacity. Half is carried by phonons that are faster than 1.6 km/s, and half by those that live longer than 4.1 ps. These medians follow whichever modes still carry the heat, so more scattering can raise them.", "By frequency, in steps of 20 cm⁻¹ from zero, the shares of the heat are 14, 66, 10, 2, 2 and 3%, with 3% above 120. By branch, counted from the lowest at each wavevector, the first 6 carry 25, 26, 29, 2, 1 and 2%, and the other 78 together 14%.", "These are the 8 modes with the largest shares of the heat on this mesh of 225 wavevectors, each with its number of equivalent wavevectors, its frequency, speed and lifetime, and their joint share: branch 3 at q = (1/5, 0, 0), ×6, 24 cm⁻¹, 3.1 km/s, 7.6 ps, 14.5%; branch 2 at q = (1/5, 0, 0), ×6, 15 cm⁻¹, 1.9 km/s, 7.4 ps, 5.8%; branch 1 at q = (1/5, 0, 0), ×6, 14 cm⁻¹, 1.9 km/s, 7.2 ps, 5.0%; branch 3 at q = (0, 0, 1/3), ×2, 27 cm⁻¹, 2.5 km/s, 6.3 ps, 4.1%; branch 3 at q = (1/5, 0, 1/3), ×6, 35 cm⁻¹, 2.3 km/s, 3.1 ps, 3.9%; branch 3 at q = (0, 1/5, 1/3), ×6, 36 cm⁻¹, 2.4 km/s, 2.5 ps, 3.2%; branch 1 at q = (1/5, 1/5, 1/3), ×12, 27 cm⁻¹, 1.4 km/s, 4.9 ps, 3.0%; branch 2 at q = (1/5, 1/5, 1/3), ×12, 28 cm⁻¹, 1.4 km/s, 4.3 ps, 2.9%. The modes nearest Γ also stand for the longer waves that the mesh misses, so their shares, and those of the lowest frequencies, depend on the mesh.", "It would be 5% higher without four-phonon scattering, the same with one isotope of each element, and the same by relaxation times. Tunnelling between modes gives 71% of it, or 0.55 W/(m K), which is left out of the shares of the heat above. Our own correction for the longest sound waves, which phono3py's mesh samples poorly, gives 6% of the conductivity. In grains of 100 nm, whose walls scatter every phonon, it is 0.76 W/(m K), or 97% as much. That includes 0.55 W/(m K) of tunnelling, which was calculated again with the walls' scattering added to the modes' widths. Of the heat in those grains, tunnelling aside, half is carried below 28 cm⁻¹ and nine tenths below 65, and the lowest three branches carry 79%. With tunnelling, the conductivity within such a grain is 0.78 W/(m K) along a, 0.78 along b and 0.72 along c. Tunnelling isn't calculated again for the mean values without four-phonon scattering and with one isotope of each element, but is held at 0.55 W/(m K).", "By the fitted force constants, the lowest optical mode at Γ is 46 cm⁻¹, moving the atoms mostly along c, with 93% of its kinetic energy on Cs; and the lowest mode of the waves that double the cell, at q = (1/2, 0, 1/2), is 34 cm⁻¹, with 91% of its kinetic energy on Cs. Under 40 cm⁻¹ the fit can be off by tens of cm⁻¹, and can hide a weak instability. A mode can be low because its atoms are heavy, so these shares needn't show which atom is held most loosely.", "At 600 K its phonons are strongly damped. Heat then also shifts their frequencies, which is left out, and can change the value by a third or more. The widths and the four-phonon share may be too high, and the conductivity too low, since the crystal has stiff bonds, with phonons up to 2605 cm⁻¹, and where such bonds swing, as in a molecular ion, this method can overstate four-phonon scattering. Hydrogen's zero-point motion is large, and its effect on the force constants is left out. In our test, r²SCAN gave LiH 1.5 times its measured conductivity, and NaH 3 times a pressed pellet's.", "A separate calculation of its harmonic spectrum, by frozen waves, found no imaginary mode at its own wavevectors."]}, "run_times": {"this_property": ["Drawing of randomly displaced supercells: 2 s on 4 vCPUs (Intel Xeon).", "r²SCAN single point, 54 runs: from 4 s (84 atoms, 4 k-points) to 18 s (140 atoms, 2×2×2 k-mesh) on 16 vCPUs (AMD EPYC), summing to 9.0 min.", "r²SCAN DFPT permittivity and Born charges with their ground state (28 atoms, 32 k-points, further k-points of its own for the field's response): 14 s on 16 vCPUs (AMD EPYC).", "phono3py and FourPhonon, phonon Boltzmann transport with three-phonon scattering and randomly sampled four-phonon processes, after a fit of force constants to given forces (28 atoms, 225 three-phonon q-points): 5.7 min on 16 vCPUs (AMD EPYC).", "Together these used 4.0 vCPU-hours."]}}